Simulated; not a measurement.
{"formula": "YGa", "space_group": "Cmcm", "property": "relaxed structure and ground state", "method": {"name": "revPBE", "program": "dft", "in_general": "The crystal is relaxed with density functional theory in a plane-wave PAW code, using revPBE, a GGA functional, with spin. DFT starts from a learned potential's guess (PET-MAD or PET-OMat) where that lies near the starting structure, and from the starting structure too where the guess goes far. A few collinear magnetic orders are tried wherever a moment survives, and the relaxation keeps the starting symmetry unless such an order lowers it. All this is at 0 K, for perfectly ordered crystals, without zero-point energy, spin–orbit coupling, a Hubbard U or long-range dispersion forces."}, "values": {"volume_Å3_per_atom": 24.63, "density_g_per_cm3": 5.35, "formation_energy_eV_per_atom": -0.662, "band_gap_eV": 0.0, "magnetic_order": "none"}, "structure": {"cell": {"a": 4.373, "b": 10.989, "c": 4.101}, "sites": [["Y", "4c", 0, 0.1392, 0.25], ["Ga", "4c", 0, 0.4237, 0.25]], "relaxed_in": "revPBE", "starting_structure": "a measured one from the Crystallography Open Database", "before_relaxation": {"space_group": "Cmcm", "cell": {"a": 4.302, "b": 10.86, "c": 4.073}, "sites": [["Y", "4c", 0, 0.138, 0.25], ["Ga", "4c", 0, 0.417, 0.25]]}}, "measured": ["Measured at an unlisted temperature: a = 4.302 Å, b = 10.860 Å and c = 4.073 Å (Schob and Parthé, Acta Crystallographica 19, 214, 1965; COD 2310244). The relaxed volume is 3.6% larger. In the measured cell, the relaxed fractional coordinates put every atom within 0.08 Å of its measured place."], "notes_on_the_results": {"notes": ["Relaxed YGa: space group Cmcm, 4 atoms in the primitive cell, 24.63 Å³ per atom, 5.35 g/cm³", "Neighbours: Y has 7 Ga (4 at 3.08, 1 at 3.13 and 2 at 3.22 Å) and 6 Y (2 at 3.68 and 4 at 3.86 Å). Ga has 2 Ga at 2.65 Å (101° apart) and 7 Y (4 at 3.08, 1 at 3.13 and 2 at 3.22 Å).", "Formation energy: −0.662 eV per atom, from hcp Y (space group P6_3/mmc) and α-Ga (space group Cmce).", "Magnetism: no moments. No lower state came from starting with parallel or opposed spins. The first, coarse run had moments, which died in the relaxation.", "Band gap (revPBE): none, so it is a metal. The density of states at the Fermi level, averaged over about 0.1 eV, is 0.93 per eV per atom."]}, "run_times": {"this_calculation": ["revPBE single point, 14 runs: from 4 s (4 atoms, 120 k-points, spin-polarised) to 19 s (8 atoms, 168 k-points, spin-polarised, light settings) on 4 vCPUs, summing to 2.5 min.", "revPBE single point, 2 runs (8 atoms, 192 k-points, spin-polarised, light settings): 5 to 6 s each on 16 vCPUs (AMD EPYC).", "revPBE relaxation, 2 runs (4 atoms, 400 k-points, spin-polarised, 5 steps): 15 to 16 s each on 4 vCPUs (AMD EPYC).", "revPBE relaxation (4 atoms, 2,048 k-points, 5 steps): 10 s on 16 vCPUs (AMD EPYC).", "revPBE single point with band energies (4 atoms, 480 k-points, bands at 347 k-points): 6 s on 4 vCPUs (AMD EPYC).", "Together these used 18 vCPU-minutes."]}}